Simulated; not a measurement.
{"formula": "BaSr2GaO4F", "space_group": "I4/mcm", "property": "pair of antisites", "of": {"defect": "Ba and Sr on each other's sites", "charge": 0}, "method": {"name": "r²SCAN supercell, relaxed in a fixed cell", "program": "dft", "known_error": "It wasn't checked against measurement; in our tests larger cells changed it by up to 0.52 eV, and may change it by more where the two atoms aren't neighbours or leave their sites."}, "notes": ["Two nearby atoms of unlike elements, from among Ba, Ga and Sr, were exchanged in a supercell of 90 atoms that repeats every 11.4 Å, and all atoms were relaxed in the fixed cell.", "Only the neutral defect was calculated, though in a crystal with a gap a charged one may cost less.", "The remaining notes are on the crystal's structure and ground state.", "The gap in r²SCAN is typically 20 to 30% too narrow, by our tests."], "values": {"energy_to_exchange_two_nearby_atoms_eV": 0.84}, "structure": {"cell": {"a": 6.904, "c": 11.427}, "sites": [["Ba", "4a", 0, 0, 0.25], ["Sr", "8h", 0.1676, 0.6676, 0], ["Ga", "4b", 0, 0.5, 0.25], ["O", "16l", 0.1432, 0.6432, 0.3577], ["F", "4c", 0, 0, 0]], "relaxed_in": "r²SCAN", "starting_structure": "a calculated one from the Materials Cloud three-dimensional crystals database, as copied in the data set Massive Atomic Diversity"}, "ground_state": {"method": "r²SCAN", "program": "dft", "energy_above_hull_meV_per_atom": 0, "magnetic_order": "none"}, "notes_on_the_results": {"notes": ["The cheapest pair is Ba–Sr (3.84 Å), whose exchange takes 0.84 eV.", "The mean distance to the atoms that were nearest to each site goes from 2.91 to 2.87 Å with Sr on Ba's site (8 O and 2 F, which end at 2.79 to 2.99 Å) and from 2.61 to 2.68 Å with Ba on Sr's site (6 O and 2 F, which end at 2.52 to 2.79 Å).", "The crystal's gap in r²SCAN is 4.78 eV, and the swap leaves no level deep in it, and no free electrons or holes.", "A learned potential (PET-OMat) gave DFT its first guess, and found no other low minimum by pushing the atoms around this pair, leaving aside any in which it goes back. Further pairs were relaxed only with that potential, which puts Ga–Sr (3.29 Å) and Ba–Ga (3.45 Å) higher, though it can misrank them."]}, "run_times": {"this_property": ["The learned potential PET-OMat, relaxations of a supercell with an antisite pair (90 atoms, 3 defect positions): 61 s on 16 vCPUs (AMD EPYC).", "r²SCAN relaxation in a fixed cell, 2 runs (90 atoms, 4 k-points, 4 steps): 28 to 29 s each on 16 vCPUs (AMD EPYC).", "r²SCAN single point, 3 runs (90 atoms): from 40 s (4 k-points, spin-polarised) to 2.5 min (3×3×3 k-mesh) on 16 vCPUs (AMD EPYC), summing to 3.9 min.", "r²SCAN single point, 2 runs (18 atoms): 7 s (20 k-points) and 13 s (135 k-points) on 4 vCPUs (AMD EPYC).", "Together these used 94 vCPU-minutes.", "Its runs, timed or not, include those on the perfect crystal."]}}